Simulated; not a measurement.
{"fragment": "cyclo[C(CCH)CHCH(O)CHCH]", "formula": "C7H5O", "face": "Ru(10-11)", "about": "Part of a network of reactions for the thermal atomic layer deposition of Ru on itself. The slab was cut from the crystal at rev-vdW-DF2's lattice (a = 2.711, c = 4.276 Å), and is 6.5 Å thick, with its lowest 50% of atoms held. In rev-vdW-DF2 its surface energy is 10% above that of the lowest face that was tried, (0001). In rev-vdW-DF2's tests of this slab with Cl, CO and an adatom, a finer k-mesh than the energies' moved an energy of adsorption by up to 0.02 eV (1.0%), a wider cell (where the site was the same) by 0.008 eV (0.4%), and more held layers by 0.09 eV (4.8%), where the percentages are of those energies' mean size.", "method": "Plane-wave PAW DFT. rev-vdW-DF2 made the structures and vibrations, from starts that learned potentials proposed, and r²SCAN+rVV10, optB88-vdW and RPBE are single points on those structures. optB88-vdW is close kin to rev-vdW-DF2, so their agreement shows little, and RPBE has no dispersion, so it binds large fragments too weakly. A star marks what is adsorbed. Each fragment is alone in its cell on a clean face, where a film that grows is crowded and rough. Energies are electronic, with no zero-point energy unless they say so. The slab is Ru56, with its lowest 28 atoms held, in a cell of 0.93 nm² by 22.5 Å, with a dipole correction. Its k-mesh is 2×2 shifted for structures and 3×3 for energies, which are extrapolated from a Gaussian smearing of 0.2 eV. Each energy had a search for lower electronic states. rev-vdW-DF2's also tested for a magnet, and the other methods have spin only where it found one. Free molecules and solids were relaxed in rev-vdW-DF2 too, in cells and meshes of their own, and each method has one cutoff for them and the slab. Atoms count as bonded within 1.22 times the sum of their covalent radii plus 0.1 Å, and hollows of different stacking aren't told apart. Wavenumbers are with the slab held still, so by the reduced mass the stretch of a bond to one of its atoms is too low, by up to about half where that atom is much the lighter.", "search": "The learned potential PET-MAD relaxed 112 starts, which were made by docking it at random sites. It then tried 96 changes to the lowest. Another learned potential relaxed 144 more starts. DFT relaxed 5 of the proposed structures.", "known_errors": ["Against 9 binding energies of H, O and small molecules on Ru, Rh and Ir, derived from measurements, the mean absolute error was 0.33 eV (29% of the mean size) in rev-vdW-DF2, 0.49 (43%) in r²SCAN+rVV10, 0.33 (29%) in optB88-vdW and 0.29 (25%) in RPBE. In rev-vdW-DF2, all of them were too strong. RPBE's error is mostly that of NH₃ and two alkanes, which it binds too weakly or not at all. In rev-vdW-DF2, 7 differences between them of over 0.2 eV (0.61 on average) were 25% off, and 100% had the right sign. So rev-vdW-DF2 missed our pass mark (0.2 eV and 25%, with differences under 50% off and 85% right in sign). Trends between faces are barely tested. No measured case had a halogen, a precursor or a large ligand, or was on Mo or a compound.", "A random 75 early fragments were searched again, about three times as hard and from another seed. In rev-vdW-DF2 that found a state over 0.1 eV lower (3% of a mean formation energy) in 6 of them, by at most 0.8 eV. The larger ones among them had had about 50 to 65 starts on PET-MAD, where later ones have 112."], "first_starts_that_became_something_else_on_PET-MAD": {"cyclo[C(CCH)CHC(O)CHCH]* + H*": 32, "cyclo[C(CCH)CHCCH(O)CH]* + H*": 2, "cyclo[C(CCH)CCH(O)CHCH]* + H*": 2, "[CH][C][C]1[CH][CH][CH]2[O][CH]12*": 2, "others": 13}, "formation_energy_eV": {"reaction": "7 CH4(g) + H2O(g) → cyclo[C(CCH)CHCH(O)CHCH]* + 12.5 H2(g)", "rev-vdW-DF2": 5.89, "r²SCAN+rVV10": 6.6, "optB88-vdW": 6.11, "RPBE": 9.05, "range": "3.16 eV, 46% of their mean size (0.71 eV without RPBE)", "signs": "agree"}, "in_rev-vdW-DF2": {"bonded": "C to 3 Ru; C to 2 Ru; C to 1 Ru (×4); O to 2 Ru", "bonds_to_the_slab_Å": {"C1–Ru(s)": [2.18, 2.21, 2.24], "C3–Ru(s)": [2.03, 2.04], "C4–Ru(s)": [2.47], "C5–Ru(s)": [2.15], "C7–Ru(s)": [2.18], "O11–Ru(s)": [2.06, 2.13], "C12–Ru(s)": [2.16]}, "own_bonds_Å": {"C1–C3": 1.42, "C3–C4": 1.45, "C4–C5": 1.47, "C5–C7": 1.47, "C7–C9": 1.53, "C9–O11": 1.46, "C4–C12": 1.46, "C9–C12": 1.52}, "bader_charge_e": -1.38, "bader_charges_e": {"C1": -0.33, "C3": -0.35, "C4": -0.04, "C5": -0.13, "C7": -0.15, "C9": 0.44, "O11": -0.94, "C12": -0.14}, "work_function_eV": {"clean": 5.2, "with_it": 4.34}, "d_band_centre_of_the_bonded_atoms_when_clean_eV": -1.38, "largest_move_of_a_slab_atom_Å": 0.19, "wavenumbers_cm-1": "170 176 233 257 325 353 382 401 442 451 487 527 558 589 616 704 750 752 799 854 868 886 896 954 955 1010 1021 1155 1185 1229 1247 1274 1280 1422 2875 3014 3017 3047 3051", "poses_and_their_eV_above_it_on_the_structures_mesh": [["C to 3 Ru; C to 2 Ru; C to 1 Ru (×4); O to 2 Ru", 0.0], ["C to 2 Ru (×2); C to 1 Ru (×4); O to 2 Ru", 0.02], ["C to 2 Ru (×2); C to 1 Ru (×4); O to 2 Ru", 0.05], ["C to 3 Ru; C to 2 Ru; C to 1 Ru (×4); O to 1 Ru", 0.19]], "structure_Å": "C1 0.00 0.00 1.47; H2 -0.53 0.02 2.43; C3 1.41 -0.03 1.32; C4 2.79 0.04 1.73; C5 3.65 -1.14 1.87; H6 3.27 -2.04 2.35; C7 5.02 -0.63 2.09; H8 5.73 -1.24 2.67; C9 4.95 0.86 2.40; H10 5.13 1.15 3.45; O11 6.05 1.41 1.60; C12 3.57 1.26 1.91; H13 3.08 2.14 2.33; Ru(s) -1.32 -0.04 -0.26; Ru(s) 0.84 -1.50 0.04; Ru(s) 0.83 1.44 0.02; Ru(s) 3.50 1.35 -0.25; Ru(s) 3.50 -1.41 -0.26; Ru(s) 5.84 -0.12 0.13; Ru(s) 5.74 2.73 0.06"}, "run_times": ["a search for a fragment's poses with the learned potential PET-MAD (69 atoms): 662 s on 16 vCPUs (Intel Xeon).", "relaxations with a learned potential, and not DFT (69 atoms): 34 s on one shared H100.", "rev-vdW-DF2 relaxation of a slab, 6 runs (56 to 69 atoms): 27 to 242 s each on 16 vCPUs (AMD EPYC, Intel Xeon).", "rev-vdW-DF2 single point on a slab, with a search for lower electronic states, 4 runs (56 to 69 atoms): 19 to 580 s each on 16 vCPUs (AMD EPYC, Intel Xeon).", "r²SCAN+rVV10 single point on a slab, with a search for lower electronic states, 2 runs (56 to 69 atoms): 134 to 377 s each on 16 vCPUs (AMD EPYC, Intel Xeon).", "optB88-vdW single point on a slab, with a search for lower electronic states, 2 runs (56 to 69 atoms): 45 to 112 s each on 16 vCPUs (AMD EPYC, Intel Xeon).", "RPBE single point on a slab, with a search for lower electronic states, 2 runs (56 to 69 atoms): 36 to 65 s each on 16 vCPUs (AMD EPYC, Intel Xeon).", "rev-vdW-DF2 force constants of an adsorbate by finite differences in the DFT code, 3 runs (69 atoms): 324 to 491 s each on 16 vCPUs (AMD EPYC, Intel Xeon)."]}